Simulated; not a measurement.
{"formula": "AgRhO2", "space_group": "R-3m", "property": "core-level shift in X-ray photoemission", "of": {"line": "Rh 3d", "reference": "rhodium, in space group 225"}, "method": {"name": "r²SCAN without spin–orbit coupling, with a core electron taken out of one atom in a supercell of 64 atoms, and the valence electrons relaxed (ΔSCF). Our own script subtracts the reference crystal's result", "program": "VASP 6.6.1, with our DFT code and pydefect 0.10.1 for a charged supercell's images", "known_error": "In our tests on 16 lines of oxides with a gap, 11 shifts were 0.4 to 1.5 eV above the measured ones, by 1.1 on average, and the others, which were Ti's and those of the narrow-gap Bi₂O₂Se, were up to 0.8 below them."}, "notes": ["The hole leaves the supercell charged. The screening part includes a correction of +0.21 eV for its periodic images, with the electrons' permittivity of 10.2 to 10.5 that our DFT code gives in r²SCAN.", "Counted from the valence band's top, as the known error's measurements of such crystals are too, a shift tells as much of that top as of the atom's charge. Counted from the Fermi level, as most spectra are, the line would lie higher by up to that top's real distance from the conduction band. The top is r²SCAN's, whose error differs between kinds of state, so a small shift between two crystals with unlike tops may be the functional's.", "A positive shift is a higher binding energy than the reference's. The initial-state part is from the level's depth in the ground state, and the screening part is positive where the hole is screened less well than in the reference. Satellites, vibrations and surfaces are left out.", "The level's depth is from the crystal's own cell, and the screening part from two runs of the supercell with the same settings, with the hole and without. There the hole's atom is a species of its own, and the others may have softer PAW files.", "The reference was calculated at its measured structure.", "The remaining notes are on the crystal's structure and ground state.", "r²SCAN puts Cu's and Ag's filled d levels too high, so such a compound's gap is typically 0.8 to 1.5 eV too narrow, and can close."], "values": {"binding_energy_from_the_valence_band_top_eV": 308.12, "binding_energy_shift_eV": 0.92, "initial_state_part_eV": -0.28, "screening_part_eV": 1.2, "counted_from": "the valence band's top", "reference_counted_from": "the Fermi level"}, "structure": {"cell": {"a": 3.075, "c": 18.684}, "sites": [["Ag", "3a", 0, 0, 0], ["Rh", "3b", 0, 0, 0.5], ["O", "6c", 0, 0, 0.1126]], "relaxed_in": "r²SCAN", "starting_structure": "a calculated one from the Materials Project"}, "ground_state": {"method": "r²SCAN", "program": "our DFT code", "energy_above_hull_meV_per_atom": 0, "magnetic_order": "none"}, "run_times": {"this_property": ["Our DFT code, r²SCAN DFPT permittivity and Born charges with their ground state (4 atoms, 722 k-points, further k-points of its own for the field's response): 32 s on 4 vCPUs (AMD EPYC).", "pydefect, image-charge correction: 2 s on 4 vCPUs (AMD EPYC).", "Its runs, timed or not, include those on its reference."]}}